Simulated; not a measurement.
{"formula": "Pu(IO3)4", "space_group": "P4_2/n", "property": "relaxed structure and formation energy", "method": {"name": "r²SCAN+rVV10", "program": "dft", "known_error": "On compounds of Pa to Cm in our tests, with or without rVV10, it missed over 50 measured formation enthalpies by 0.07 to 0.08 eV per atom and 147 volumes by 2.2% on average."}, "notes": ["A learned potential took the relaxation's first steps, and DFT finished it. No distortion of lower symmetry was looked for, except any that an order of spins or orbitals brings, so the crystal may be unstable against one.", "The values with spin–orbit coupling rest on a further run, with no atom moved and the spins started along c. All the others leave it out. With Pa to Cm we haven't tested the coupling's effect on the formation energy against measurement, and it can differ much between functionals and between programs.", "The hull is built from a list of measured and predicted phases of these elements, in the same method. Most of those were relaxed by a learned potential and then loosely by DFT, which in a few left the potential's cell as it was.", "In our tests the cohesive energies of Th to Cm missed by up to 1 eV per atom.", "The density takes Pu's mass number as 244.", "A label such as O1 counts that element's sites, in the structure's order.", "The formation energy is relative to distorted δ-Pu (not its usual form, antiferromagnetic in r²SCAN+rVV10, unlike the real metal), solid I₂ and O₂ molecules.", "Our list of phases has no other structure of this formula, so none was compared.", "A partly filled 5f shell has several states in r²SCAN, and a calculation can end in one that is up to 0.1 eV per atom above the lowest, with another gap and another ranking of the magnetic orders.", "The moments on plutonium are the spins alone, without the orbital moment, which opposes the spin and is usually as large or larger. The real moments on plutonium, and their order, may be quite different, or they may vanish.", "Plutonium has no stable isotope, so this crystal is radioactive.", "r²SCAN+rVV10 can choose the wrong magnetic order, or give one to a crystal that really has none."], "caution": "Some of these results are doubtful; see the notes after them.", "values": {"formation_energy_eV_per_atom": -0.912, "energy_above_hull_meV_per_atom": 0, "cohesive_energy_eV_per_atom": 3.48, "band_gap_eV": 1.43, "gap_is_direct": false, "least_direct_gap_eV": 1.47, "density_g_per_cm3": 6.24, "volume_Å3_per_atom": 14.78, "magnetic_order": "ferromagnetic", "kind_of_order_is_decided_in_this_method": false, "net_moment_μB_per_formula_unit": 4.0, "formation_energy_with_spin_orbit_eV_per_atom": -0.905, "band_gap_with_spin_orbit_eV": 1.35, "dimensions_of_bonding": 1, "is_polar": false, "nearest_neighbours_Å": {"I–O": 1.8, "Pu–O": 2.32}, "neighbours": {"Pu": "8 O (4 at 2.32 and 4 at 2.34 Å)", "I": "3 O (1 at 1.80, 1 at 1.82 and 1 at 1.84 Å) [IO₃ trigonal pyramid]", "O1": "1 I at 1.82 Å and 1 Pu at 2.32 Å", "O2": "1 I at 1.84 Å and 1 Pu at 2.34 Å", "O3": "1 I at 1.80 Å"}, "lowest_mixture_of_other_formulas": [{"formula": "PuO2(IO3)2", "space_group": "P2_1/c", "share_of_atoms": 0.647, "formation_energy_eV_per_atom": -1.227, "structure_is_by_analogy": true}, {"formula": "I2O5", "space_group": "P2_1/c", "share_of_atoms": 0.329, "formation_energy_eV_per_atom": -0.289, "structure_is_from": "the Materials Project"}, {"formula": "I2", "share_of_atoms": 0.024}], "energy_above_that_mixture_meV_per_atom": -23}, "measured": ["Measured at 193 K: a = 9.869 Å and c = 5.286 Å (Bray et al., Inorganic Chemistry, 2007; COD 4308170). The relaxed volume is 2.4% smaller. In the measured cell, the relaxed fractional coordinates put every atom within 0.08 Å of its measured place.", "Measured: volume 15.14 Å³/atom (193 K, diffraction)."], "structure": {"origin_choice": 2, "cell": {"a": 9.728, "c": 5.311}, "sites": [["Pu", "2a", 0.25, 0.25, 0.25], ["I", "8g", 0.0285, 0.7494, 0.2206], ["O", "8g", 0.0581, 0.3353, 0.0415], ["O", "8g", 0.0918, 0.3266, 0.5503], ["O", "8g", 0.1256, 0.8355, 0.7536]], "relaxed_in": "r²SCAN+rVV10", "before_relaxation": {"source": "a measured one from the Crystallography Open Database", "space_group": "P4_2/n", "origin_choice": 2, "cell": {"a": 9.869, "c": 5.286}, "sites": [["Pu", "2a", 0.25, 0.25, 0.25], ["I", "8g", 0.027, 0.749, 0.2172], ["O", "8g", 0.0562, 0.3305, 0.051], ["O", "8g", 0.094, 0.3227, 0.5555], ["O", "8g", 0.1278, 0.8398, 0.751]]}}, "notes_on_the_results": {"notes": ["The lowest orders that were compared lie within 1 meV per magnetic atom of each other, so in this method the crystal would order only below about 10 K, if at all, unless other pairs of spins couple more strongly.", "Through its 8 O, Pu shares corners with 8 I. Through its 3 O, I shares corners with 2 Pu.", "The strongest bonds, judged by their lengths, form chains, and the shortest contact between those is O–O at 2.67 Å.", "The relaxed crystal is itself among the listed phases, one from the Materials Project, and the Materials Project or the COD lists a sample in its space group.", "The magnetic order is undecided, since the lowest states are too close to rank with confidence.", "The band gap is indirect, from Γ to Z. Both edges of the gap belong to the majority spin. The least direct gap within one spin lies at Γ. r²SCAN puts the filled 5f levels of plutonium too high and the empty ones too low, so the real gap may be much wider than r²SCAN's, as it was by 1.5 to 2 eV in our tests of three dioxides."]}, "run_times": {"relaxation_and_ground_state": ["The learned potential PET-OMat, first guess at the structure, which DFT may not use (34 atoms): 9 s on 4 vCPUs (Intel Xeon).", "r²SCAN+rVV10 single point, 9 runs (spin-polarised): from 17 s (34 atoms, 24 k-points, light settings) to 62 s (68 atoms, 16 k-points, light settings) on 16 vCPUs, summing to 6.5 min.", "r²SCAN+rVV10 relaxation, 5 runs (spin-polarised): from 1.9 min (34 atoms, 72 k-points, 2 steps) to 7.0 min (34 atoms, 24 k-points, 13 steps) on 16 vCPUs (AMD EPYC), summing to 16 min.", "r²SCAN+rVV10 single point with band energies, 3 runs (34 atoms, spin-polarised): from 49 s (12 k-points, bands at 13 k-points) to 1.8 min (90 k-points, bands at 6 k-points) on 16 vCPUs (AMD EPYC), summing to 4.3 min.", "r²SCAN+rVV10+SOC single point with band energies (34 atoms, 12 k-points, bands at 13 k-points): 7.0 min on 16 vCPUs (Intel Xeon).", "Together these used 9.1 vCPU-hours."]}}